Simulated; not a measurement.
{"formula": "AgAu2Sn2", "space_group": "Immm", "property": "optical response and colour of a metal", "method": {"name": "r²SCAN", "program": "dft", "known_error": "In our tests on 21 metals, its reflectance near 633 nm missed the measured one by 4 percentage points in the median, but by 19 to 28 in copper, TiN and AuAl₂, and in an earlier test by 38 in VN."}, "notes": ["The spectrum is that of independent particles, without local fields or spin–orbit coupling. The free electrons' damping isn't calculated, but taken as 0.1 eV. The transitions between bands are smeared by 0.1 eV, and their lifetimes, which would smooth peaks and dips, are left out.", "A reflectance is a flat surface's at normal incidence, and the colour is that of its mirror reflection in daylight. They and ε are means over polarisations. The film is free-standing and has that mean ε, and the sunlight is AM1.5G. The sphere is far smaller than the wavelength, and a value for a range is a mean over photon energy.", "r²SCAN puts the filled d bands of Ag and Au too high, so any transitions from them begin too low, in a true metal by some tenths of an eV.", "The lowest plasmon is taken as the first energy at which ε₁ rises through zero with an ε₂ under 2, or under 5 if that zero is sharp. The strongest peak of energy loss can lie far higher. Over 8 eV ε₁ often grazes zero, so the plasmon can be many eV wide, and another zero could have counted. Its energy hasn't been tested against measurement."], "values": {"unscreened_plasma_energy_of_free_electrons_eV": 7.65, "least_unscreened_plasma_energy_over_polarisations_eV": 6.09, "polarisation_of_plasmon_and_onset": "along a", "lowest_plasmon_eV": 9.93, "interband_onset_eV": null, "reflectance_percent": {"450 nm": 78, "550 nm": 78, "633 nm": 80, "650 nm": 80}, "permittivity_at_633_nm": {"ε1": -25, "ε2": 16}, "interband_ε2": {"0.5 eV": 78, "0.75 eV": 51, "1 eV": 50, "1.25 eV": 46, "1.5 eV": 27, "2 eV": 14, "3 eV": 6.4, "5 eV": 3.4}, "plasmonic_quality_−ε1/ε2_at_633_nm": 1.5, "colour_CIELAB": {"L*": 91, "a*": 2, "b*": 0, "C*": 2}, "sunlight_absorbed_by_an_opaque_piece_percent": 19, "daylight_through_a_10_nm_film_percent": 23, "width_of_hyperbolic_range_eV": 0.0, "absorption_of_a_small_sphere_in_water_um2_per_um3": {"400 to 700 nm": 9.9, "700 to 1350 nm": 2.4}, "mean_interband_ε2_from_800_to_2500_nm": 47}, "structure": {"cell": {"a": 4.097, "b": 3.989, "c": 13.811}, "sites": [["Ag", "2a", 0, 0, 0], ["Au", "4j", 0.5, 0, 0.3574], ["Sn", "4j", 0.5, 0, 0.1568]], "relaxed_in": "r²SCAN", "starting_structure": "a calculated one from the Alexandria database"}, "ground_state": {"method": "r²SCAN", "program": "dft", "energy_above_hull_meV_per_atom": 78, "magnetic_order": "none"}, "notes_on_the_results": {"notes": ["The free electrons' plasma energy is 7.65 eV (8.4 along a, 8.2 along b and 6.1 along c). The plasmon is given for light polarised along a, where the crystal conducts best. With the transitions between bands, the lowest plasmon lies at 9.93 eV, where that polarisation's ε₁ rises through zero and ε₂, with the free electrons' part, is 1.4.", "For light polarised along a, the ε₂ of the transitions between bands is already over 1 at 0.3 eV, the lowest energy that is looked at, so no onset is given. A clear window, in which it stays under 1 just above the plasmon, is looked for only where the plasmon lies under 5 eV.", "At 633 nm, by axis, ε is −32 + 11i along a, −32 + 16i along b and −9.8 + 22i along c. Depending on the polarisation, it reflects 90% along a, 86% along b and 65% along c, a contrast of 25 points.", "The absorption of a small sphere of it in water has no strong, clear peak between 0.5 and 5 eV, but rises to 134 μm² per μm³ by 5 eV. The sphere's plasmon needs ε₁ near −3.5 and a small ε₂."]}, "run_times": {"this_property": ["r²SCAN single point with independent-particle optics (5 atoms, 512 k-points, 79 bands, k·p interpolation between the k-points): 69 s on 4 vCPUs (AMD EPYC)."]}}